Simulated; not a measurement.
{"formula": "Ti3Sb", "space_group": "Cmcm", "property": "a calculation that gave no result", "of": {"calculation": "the spins' linear response", "settings": {"transition": "Néel", "functional": "r2SCAN"}}, "method": {"name": "the spins' linear response, for the crystal as relaxed in r²SCAN", "program": "dft"}, "notes": ["The remaining notes are on the crystal's structure and ground state.", "r²SCAN can give a metal moments that are too large, or that the real one lacks, and can choose the wrong order."], "caution": "The crystal's structure or ground state is in some doubt; see the notes after the results.", "structure": {"cell": {"a": 6.167, "b": 9.71, "c": 4.737}, "sites": [["Ti", "4c", 0, 0.1313, 0.25], ["Ti", "8g", 0.2359, 0.4053, 0.25], ["Sb", "4c", 0, 0.6681, 0.25]], "relaxed_in": "r²SCAN", "starting_structure": "a calculated one from the Open Quantum Materials Database"}, "ground_state": {"method": "r²SCAN", "program": "dft", "energy_above_hull_meV_per_atom": 20, "magnetic_order": "antiferromagnetic"}, "notes_on_the_results": {"notes": ["The calculation in r²SCAN gave no ordering temperature. The response didn't end in the time that it was given, so there are no values.", "The remaining notes are on the crystal's structure and ground state.", "The crystal lies 20 meV per atom above another structure of this formula, a measured one (COD 1531827) in space group Pm-3n.", "In its magnetic order, a distortion strains the crystal by up to 1.2% and shifts atoms by up to 0.04 Å, which is averaged out in the structure that is given."]}, "run_times": {"this_calculation": ["r²SCAN single point (16 atoms, 60 k-points, spin-polarised, light settings): 8 s on 16 vCPUs (Intel Xeon).", "r²SCAN single point with exchange couplings, unfinished (16 atoms, 396 k-points, spin-polarised): 5.0 h on 16 vCPUs (Intel Xeon).", "Together these used 80 vCPU-hours."]}}